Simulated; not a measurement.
{"formula": "C6H8MnO4S2", "space_group": "P2_12_12", "property": "electric field gradients and quadrupole couplings", "method": {"name": "r²SCAN+rVV10", "program": "dft", "known_error": "In our tests on 74 crystals, none a known magnet or with a U, 83 quadrupole couplings lay typically 10% from the measured ones, but small ones can be far off, and in four salts with nearly degenerate d orbitals Fe's Mössbauer splittings were mostly 1.6 to 3 times too large."}, "notes": ["The gradients are for atoms at rest. Vzz is the tensor's principal value of largest size. A coupling is the size of eQVzz/h, for the isotope's tabulated quadrupole moment Q (Stone, IAEA, INDC(NDS)-0833, 2021). A site's number counts its element's sites in the structure's order.", "The gradients are those of the magnetic state, whose order, uneven filling of the orbitals or slight distortion can give a site a gradient or an asymmetry that the structure's symmetry forbids. Where it makes a site's atoms differ, the largest is given. An NQR line leaves out the hyperfine field of that order, which would split it.", "Our tests had no ²H. Where water or a CH₃, NH₃ or NH₄ group turns, a measured coupling is an average, and can be far smaller.", "The remaining notes are on the crystal's structure and ground state.", "Without a U, the gap in r²SCAN+rVV10 of a compound with moments on an open d shell can be several times too narrow.", "r²SCAN+rVV10 can choose the wrong magnetic order, or give one to a crystal that really has none."], "structure": {"cell": {"a": 5.537, "b": 9.276, "c": 8.091}, "sites": [["Mn", "2a", 0, 0, 0.0146], ["H", "4c", 0.0141, 0.2916, 0.4046], ["H", "4c", 0.162, 0.6214, 0.2539], ["H", "4c", 0.1774, 0.9315, 0.5487], ["H", "4c", 0.2422, 0.0815, 0.4236], ["C", "4c", 0.0528, 0.7171, 0.2777], ["C", "4c", 0.1338, 0.9832, 0.431], ["C", "4c", 0.16, 0.2887, 0.1579], ["O", "4c", 0.2061, 0.1866, 0.0619], ["O", "4c", 0.2205, 0.9046, 0.834], ["S", "4c", 0.2464, 0.8731, 0.2623]], "relaxed_in": "r²SCAN+rVV10", "starting_structure": "a measured one from the Crystallography Open Database"}, "values": {"sites": {"Mn": {"Vzz_1e21_V_per_m2": -3.11, "asymmetry": 0.34, "Vzz_axis": "at 71° to its shortest bond (to O)", "isotope": "55Mn", "quadrupole_coupling_size_MHz": 24.8, "highest_NQR_line_MHz": 7.29}, "H1": {"Vzz_1e21_V_per_m2": 2.71, "asymmetry": 0.05, "isotope": "2H", "quadrupole_coupling_size_MHz": 0.187, "highest_NQR_line_MHz": 0.143}, "H2": {"Vzz_1e21_V_per_m2": 2.61, "asymmetry": 0.04, "isotope": "2H", "quadrupole_coupling_size_MHz": 0.181, "highest_NQR_line_MHz": 0.137}, "H3": {"Vzz_1e21_V_per_m2": 2.62, "asymmetry": 0.04, "isotope": "2H", "quadrupole_coupling_size_MHz": 0.181, "highest_NQR_line_MHz": 0.138}, "H4": {"Vzz_1e21_V_per_m2": 2.72, "asymmetry": 0.04, "isotope": "2H", "quadrupole_coupling_size_MHz": 0.188, "highest_NQR_line_MHz": 0.143}, "C1": {"Vzz_1e21_V_per_m2": 2.51, "asymmetry": 0.44}, "C2": {"Vzz_1e21_V_per_m2": 2.36, "asymmetry": 0.38}, "C3": {"Vzz_1e21_V_per_m2": 3.77, "asymmetry": 0.29}, "O1": {"Vzz_1e21_V_per_m2": -12.1, "asymmetry": 0.63, "isotope": "17O", "quadrupole_coupling_size_MHz": 7.47, "highest_NQR_line_MHz": 2.1}, "O2": {"Vzz_1e21_V_per_m2": -11.9, "asymmetry": 0.77, "isotope": "17O", "quadrupole_coupling_size_MHz": 7.39, "highest_NQR_line_MHz": 2.03}, "S": {"Vzz_1e21_V_per_m2": -22.9, "asymmetry": 0.73, "isotope": "33S", "quadrupole_coupling_size_MHz": 38.4, "highest_NQR_line_MHz": 20.8}}}, "ground_state": {"method": "r²SCAN+rVV10", "program": "dft", "energy_above_hull_meV_per_atom": 157, "magnetic_order": "antiferromagnetic"}, "notes_on_the_results": {"notes": ["By Löwdin's projections, Mn's d orbitals hold 5.25 electrons, and dxy + dx²−y² − (dxz + dyz)/2 − dz² is −0.02, with z along the axis of Vzz. These counts move charge from anions to cations, so they compare only between sites with like neighbours, and to about 0.03 electron. A positive imbalance makes Vzz more positive, but uneven p orbitals, which aren't counted, often outweigh it.", "The remaining notes are on the crystal's structure and ground state.", "Its volume ends 5% smaller than in the measured structure from which it began. The calculation leaves out thermal and zero-point expansion."]}, "run_times": {"this_property": ["r²SCAN+rVV10 single point with electric field gradients (42 atoms, 90 k-points, spin-polarised): 59 s on 16 vCPUs (AMD EPYC).", "r²SCAN+rVV10 single point (42 atoms, 90 k-points, spin-polarised): 73 s on 16 vCPUs (AMD EPYC).", "Together these used 35 vCPU-minutes."]}}